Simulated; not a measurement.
{"step": "Ti(N(CH3)2)3(Cp)* → Ti(N(CH3)2)2(Cp)* + N(CH3)2*", "covered_by": "Si*, 16 in the cell, or 8.8 a nm²", "abbreviations": {"Cp": "cyclopentadienyl, C5H5"}, "face": "C54-TiSi₂(111)", "about": "Part of a network of reactions for the thermal atomic layer deposition of TiSi2 on itself. The slab was cut from the crystal at rev-vdW-DF2's lattice (a = 4.805, b = 8.267, c = 8.541 Å), and is 6.9 Å thick, with its lowest 42% of atoms held and Si outermost. In rev-vdW-DF2 it had the lowest surface energy of 26 endings of 9 low-index faces that aren't polar, each in its smallest cell, at chemical potentials midway between those of the film's equilibria with its two neighbouring solids. In rev-vdW-DF2's tests of this slab with Cl, CO and an adatom, a finer k-mesh than the energies' moved an energy of adsorption by up to 0.01 eV (1.1%), a wider cell (where the site was the same) by 0.006 eV (0.5%), and more held layers by 0.04 eV (3.5%), where the percentages are of those energies' mean size. The film is taken to be this form of the crystal, though it may grow in another, or be amorphous.", "method": "Plane-wave PAW DFT in our DFT code. rev-vdW-DF2 made the structures and vibrations, from starts that learned potentials proposed, and r²SCAN+rVV10, optB88-vdW and RPBE are single points on those structures. optB88-vdW is close kin to rev-vdW-DF2, so their agreement shows little. RPBE has no dispersion, so it binds large fragments too weakly, to the slab and to each other. A star marks what is adsorbed. Energies are electronic, with no zero-point energy unless they say so. PET-MAD ran with D3 dispersion. The slab is Ti32Si64, with its lowest 40 atoms held, in a cell of 1.82 nm² by 30 Å, with a dipole correction. Its k-mesh is 2×2 shifted for structures and 2×2 shifted for energies, which are extrapolated from a Gaussian smearing of 0.2 eV. Each energy had a search for lower electronic states. rev-vdW-DF2's also tested for a magnet, and the other methods have spin only where it found one. In a bond or a structure the slab's atoms are marked (s) and the layer's (l), and z is from the slab's highest atom under the layer alone. Atoms count as bonded within 1.22 times the sum of their covalent radii plus 0.1 Å, and hollows of different stacking aren't told apart. Wavenumbers are with the slab held still, so by the reduced mass the stretch of a bond to one of its atoms is too low, by up to about half where that atom is much the lighter. The layer is held still too, so the stretch of a heavy atom's bond to one of its light atoms can be several times too low. The layer serves as the surface. Its atoms stay near their places in the lowest arrangement found in which all touch the slab, and none of the slab's moves by over about 1.8 Å. Each energy is taken against that layer alone. Whatever the equation names is added to the whole layer. Whether such a layer would form, or last at a process's temperature, isn't tested here. Each reactant and product is at its lowest found, in a cell of its own with the whole layer. But Ti(N(CH3)2)3(Cp)* was sought by landing the free molecule, so a lower form may lie behind a barrier. A path may pass through such a form, and the values still count from the given one.", "the_layer_alone_in_rev-vdW-DF2": {"copies_by_their_bonds": {"Si to 2 Si and 1 Ti": 7, "Si to 4 Si and 2 Ti": 5, "Si to 2 Si and 2 Ti": 2, "Si to 3 Si and 2 Ti": 1, "Si to 1 Si and 1 Ti": 1}, "contacts_of_bonding_length_between_copies": {"Si–Si": 14}, "it_rebuilds_the_face": "It moves atoms of the slab by up to about 1.2 Å."}, "search": "The learned potential PET-MAD began 18 scans and 40 guesses with the bonds half made, and refined the lowest. DFT tried 3 of its lowest paths, and a lower one may exist. Moves between sites are taken to be faster than the step.", "known_errors": ["Against 15 barriers of small molecules on Ru, Rh, Ir and NiAl, derived from measurements (three are those of functionals that match molecular beams, one of them RPBE), the mean absolute error was 0.41 eV (46% of the mean size) in rev-vdW-DF2, 0.50 (55%) in r²SCAN+rVV10, 0.35 (39%) in optB88-vdW and 0.16 (18%) in RPBE. On average rev-vdW-DF2 put the 7 from the gas 0.56 eV (77%) too low, the 5 splittings on the surface 0.29 eV (31%) too low and the 3 recombinations 0.28 eV (22%) too high. In rev-vdW-DF2, 29 differences between them of over 0.2 eV (0.87 on average) were 58% off, and 86% had the right sign. So rev-vdW-DF2 missed our pass mark (0.2 eV and 25%, with differences under 50% off and 85% right in sign). RPBE met it. Trends between faces are barely tested. No measured case had a halogen, a precursor or a large ligand, or was on Mo or a silicide.", "In all 26 whole reactions that were checked against tabulated enthalpies (of metal halides, carbonyls and RuO₄), all four methods put the way from the gaseous precursor to the film too far uphill, by a mean 1.6 to 1.9 eV a molecule (47% to 57% of the mean size). Their spread doesn't show this error, and how it's shared among the steps is unknown.", "That check is of clean faces. Among spectators only two values were checked, water's binding among O on Ru and CO's barrier to burning among O on Rh (with 0.44 of a layer, against the measured 0.5), and the mean absolute error was 0.18 eV (20% of the mean size) in rev-vdW-DF2, 0.33 (37%) in r²SCAN+rVV10, 0.18 (21%) in optB88-vdW and 0.27 (30%) in RPBE. These are too few for a pass.", "A lower arrangement may exist. A fragment that is no step's reactant has seldom had such a start.", "Of 161 random states and tops on covered faces, a search twice as long from another seed found one lower by over 0.1 eV for 29 (18%), by 1.12 eV at most, and only a higher one for 25. It found one for 1 of the 2 that had none.", "In 14 random cases with no spin in the narrower cells, VASP's r²SCAN+rVV10 gave the saddles' heights over their two ends within 0.008 eV of this program's on average (1.0% of their mean size), and 0.04 eV at worst."], "outcome": "The top is a saddle that was converged on DFT's forces, with a negative curvature along its mode. DFT relaxations from its two sides gave the structures before and after it. Those could stop at 0.05 eV/Å, so either may be a shelf and no true minimum.", "top_above_the_reactants_eV": {"covered": {"rev-vdW-DF2": 0.58, "r²SCAN+rVV10": 0.6, "optB88-vdW": 0.49, "RPBE": 0.65, "range": "0.16 eV, 28% of their mean size (0.11 eV without RPBE)"}, "clean": {"rev-vdW-DF2": 0.73, "r²SCAN+rVV10": 0.8, "optB88-vdW": 0.76, "RPBE": 0.64}}, "top_above_the_free_molecule_eV": {"covered": {"r²SCAN+rVV10": -1.03, "optB88-vdW": -1.1, "RPBE": 1.0, "signs": "differ, but only by RPBE's"}, "clean": {"rev-vdW-DF2": -0.51, "r²SCAN+rVV10": -0.55, "optB88-vdW": -0.62, "RPBE": 1.12}}, "rise_of_the_top_from_the_clean_face_eV": {"r²SCAN+rVV10": -0.47, "optB88-vdW": -0.48, "RPBE": -0.12, "signs": "agree"}, "rates": {"about": "By transition-state theory, at kT/h over the highest in free energy of the top and the two sides, with no tunnelling, diffusion or count of equivalent paths. Where two fragments meet, a constant is per site, and is to be multiplied by both coverages. The adsorbate's atoms vibrate harmonically on a rigid slab, with imaginary modes and those under 50 cm⁻¹ raised to that, which understates the entropy of what is loosely bound. They leave out the layer's own vibrations and the entropy of its arrangements. The products apart have no energy here, so no rise to them is counted.", "°C": [200, 300, 400], "forward": {"rev-vdW-DF2_zero_point_change_to_the_top_eV": -0.03, "rev-vdW-DF2_prefactor_over_the_top_at_300_°C_per_s": "3.7e+12", "log10_rate_constant_per_s": {"rev-vdW-DF2": [6.7, 7.8, 8.5], "r²SCAN+rVV10": [6.5, 7.6, 8.3], "optB88-vdW": [7.6, 8.5, 9.1], "RPBE": [6.0, 7.1, 8.0], "range": [1.6, 1.4, 1.1], "range_without_RPBE": [1.1, 0.9, 0.8]}}, "from_the_gas": {"about": "Of an ideal gas that is trapped at every collision, and then either leaves or takes this step, on 15 sites a nm².", "collisions_per_site_and_s_at_10_Pa": [5200.0, 4700.0, 4300.0], "log10_chance_per_collision": {"rev-vdW-DF2": [-0.1, -0.8, -1.7], "r²SCAN+rVV10": [0.0, -0.1, -0.8], "optB88-vdW": [0.0, 0.0], "RPBE": [-19.5, -17.4, -15.9], "range_without_RPBE": [0.1, 0.8, 1.3]}}}, "in_rev-vdW-DF2": {"apart": {"Ti(N(CH3)2)3(Cp)*": "N to 1 Si", "N(CH3)2*": "N to 2 Si"}, "along_the_path": {"before": {"eV_against_the_top_on_the_structures_mesh": -0.25, "parting_Ti1–N15_Å": 2.34, "bonded": "N to 1 Si"}, "top": {"eV_against_the_top_on_the_structures_mesh": 0.0, "parting_Ti1–N15_Å": 3.06, "bonded": "Ti to 1 Si; N to 1 Si"}, "after": {"eV_against_the_top_on_the_structures_mesh": -0.14, "parting_Ti1–N15_Å": 4.03, "bonded": "Ti to 1 Si; N to 1 Si"}}, "at_the_top": {"bonds_to_the_slab_Å": {"Ti1–Si(l)": [3.09], "N15–Si(l)": [1.81]}, "own_bonds_Å": {"Ti1–N6": 1.88, "C2–N6": 1.44, "Ti1–C7": 2.6, "N6–C7": 1.46, "C11–N15": 1.47, "N15–C16": 1.47, "Ti1–N24": 1.96, "C20–N24": 1.45, "N24–C25": 1.46, "Ti1–C29": 2.36, "Ti1–C31": 2.4, "C29–C31": 1.42, "Ti1–C33": 2.4, "C31–C33": 1.41, "Ti1–C35": 2.36, "C33–C35": 1.42, "Ti1–C37": 2.36, "C29–C37": 1.42, "C35–C37": 1.42}, "bader_charge_e": -0.19, "bader_charges_e": {"Ti1": 1.77, "C2": 0.35, "N6": -1.08, "C7": 0.28, "C11": 0.29, "N15": -1.37, "C16": 0.32, "C20": 0.34, "N24": -1.08, "C25": 0.34, "C29": -0.13, "C31": -0.12, "C33": -0.15, "C35": -0.17, "C37": -0.11}, "work_function_eV": {"the_layer_alone": 4.85, "with_it": 3.78}, "wavenumbers_cm-1": "31i 41 50 55 66 79 90 95 104 123 126 139 148 164 185 197 202 205 230 238 262 272 274 293 294 308 308 328 351 364 370 372 403 512 539 568 595 597 794 805 815 830 833 890 902 905 906 943 1008 1016 1024 1030 1033 1041 1053 1057 1060 1062 1091 1101 1108 1114 1122 1129 1154 1209 1217 1241 1250 1362 1369 1375 1377 1384 1386 1399 1406 1410 1412 1419 1420 1423 1426 1429 1431 1435 1438 1440 1449 1451 1459 2841 2847 2854 2859 2866 2879 2884 2888 2907 2921 2924 2943 2958 2989 3000 3026 3042 3067 3110 3122 3136 3141 3158", "structure_Å": "Ti1 0.00 0.00 4.07; C2 0.80 3.07 4.05; H3 1.49 3.42 4.85; H4 -0.22 3.38 4.30; H5 1.10 3.59 3.12; N6 0.90 1.64 3.90; C7 2.20 1.21 3.39; H8 2.27 0.10 3.34; H9 3.03 1.56 4.03; H10 2.37 1.58 2.36; C11 0.34 -3.20 2.92; H12 0.10 -3.28 3.99; H13 -0.54 -2.80 2.39; H14 0.53 -4.22 2.54; N15 1.50 -2.31 2.75; C16 2.65 -2.84 3.48; H17 3.50 -2.15 3.42; H18 2.38 -2.97 4.54; H19 2.98 -3.82 3.09; C20 0.44 -2.02 6.31; H21 -0.43 -2.49 5.85; H22 1.22 -2.81 6.42; H23 0.17 -1.71 7.34; N24 0.95 -0.90 5.54; C25 2.07 -0.32 6.26; H26 2.45 0.58 5.77; H27 1.78 -0.04 7.29; H28 2.91 -1.04 6.34; C29 -1.65 1.30 5.15; H30 -1.35 2.16 5.76; C31 -1.99 1.32 3.77; H32 -1.97 2.18 3.11; C33 -2.30 0.00 3.39; H34 -2.63 -0.33 2.41; C35 -2.16 -0.84 4.53; H36 -2.33 -1.92 4.55; C37 -1.78 -0.03 5.63; H38 -1.59 -0.36 6.64; Si(l) -0.12 -0.22 0.99; Si(l) 1.77 -1.70 1.06"}}, "notes": ["Ti(N(CH3)2)3(Cp)* is taken as it lands from the gas, with no full bond from its Ti to the slab. A form with one may be much lower, and may be the one in which it lands on another face.", "In RPBE the reactant lies above the free molecule at this structure, so barriers and rates from that state mean little there."], "doubts": ["Some of these results are doubtful; see the notes after them."], "notes_on_the_results": {"doubts": ["N(CH3)2* moves an atom of the slab or the layer by 1.11 Å, so it doesn't simply lie on the face as that was cut.", "The top moves an atom of the slab or the layer by 0.82 Å, so it doesn't simply lie on the face as that was cut."]}, "run_times": ["a search for a fragment's layers with the learned potential PET-MAD (136 atoms): 6,369 s on 16 vCPUs (AMD EPYC).", "anneals by molecular dynamics, and relaxations with a learned potential, and not DFT (112 atoms): 98 s on one shared H100.", "relaxations with a learned potential, and not DFT (112 atoms): 3 s on one shared H100.", "rev-vdW-DF2 relaxation of a slab in our DFT code, 5 runs (112 atoms): 106 to 323 s each on 16 vCPUs (AMD EPYC, Intel Xeon).", "rev-vdW-DF2 single point on a slab in our DFT code, with a search for lower electronic states, 4 runs (112 to 150 atoms): 86 to 869 s each on 16 vCPUs (AMD EPYC, Intel Xeon).", "a search for a fragment's poses with the learned potential PET-MAD (150 atoms): 1,742 s on 16 vCPUs (Intel Xeon).", "a search for a step's saddles with the learned potential PET-MAD (150 atoms): 3,003 s on 16 vCPUs (AMD EPYC).", "rev-vdW-DF2 search for a saddle and its ends in our DFT code, with the learned potential PET-MAD choosing the steps (150 atoms): 12,063 s on 16 vCPUs (Intel Xeon).", "r²SCAN+rVV10 single point on a slab in our DFT code, with a search for lower electronic states, 2 runs (112 to 150 atoms): 147 to 449 s each on 16 vCPUs (AMD EPYC, Intel Xeon).", "optB88-vdW single point on a slab in our DFT code, with a search for lower electronic states, 2 runs (112 to 150 atoms): 123 to 139 s each on 16 vCPUs (Intel Xeon).", "RPBE single point on a slab in our DFT code, with a search for lower electronic states, 2 runs (112 to 150 atoms): 75 to 87 s each on 16 vCPUs (Intel Xeon).", "rev-vdW-DF2 force constants of an adsorbate by finite differences in our DFT code, 7 runs (150 atoms): 1,117 to 2,243 s each on 16 vCPUs (Intel Xeon)."]}